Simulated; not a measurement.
{"formula": "Sc5NiAu4", "space_group": "P4/mmm", "property": "plasma frequency and Fermi velocity", "method": {"name": "r²SCAN", "program": "The DFT code and BoltzTraP2 26.3.1", "known_error": "In our tests on 28 metals, its plasma frequencies missed the measured ones by 13% in the median and were mostly too high, most of all in the magnets Fe and FeSn, at 1.7 and 2.6 times the measured."}, "notes": ["BoltzTraP2 interpolated the bands from 128 irreducible k-points. The sums over the Fermi surface are at 300 K, without spin–orbit coupling. The plasma frequency is Drude's, unscreened. All electrons are taken to have one mean free path λ, which isn't calculated. Correlations that make electrons heavier are left out."], "structure": {"cell": {"a": 3.327, "c": 16.838}, "sites": [["Sc", "1a", 0, 0, 0], ["Sc", "2g", 0, 0, 0.2055], ["Sc", "2g", 0, 0, 0.4108], ["Ni", "1d", 0.5, 0.5, 0.5], ["Au", "2h", 0.5, 0.5, 0.102], ["Au", "2h", 0.5, 0.5, 0.3087]], "relaxed_in": "r²SCAN", "starting_structure": "a calculated one from the Alexandria database"}, "values": {"plasma_frequency_eV": 5.32, "rms_fermi_velocity_1e5_m_per_s": 5.84, "resistivity_times_mean_free_path_1e-16_ohm_m2": 10.5, "lowest_plasma_frequency_eV": 4.51, "highest_plasma_frequency_eV": 5.68, "resistivity_times_mean_free_path_along_best_axis_1e-16_ohm_m2": 9.14, "resistivity_times_mean_free_path_along_worst_axis_1e-16_ohm_m2": 15.2}, "ground_state": {"method": "r²SCAN", "program": "dft", "energy_above_hull_meV_per_atom": 15, "magnetic_order": "none"}, "notes_on_the_results": {"notes": ["The plasma frequency is 5.68 eV in the ab plane and 4.51 along c, with a root mean square of 5.32. On their own k-mesh, these sums have 0.59 states per eV and atom at the Fermi level.", "The resistivity times λ is 9.14 × 10⁻¹⁶ Ω m² in the ab plane and 15.2 along c, with a harmonic mean of 10.5."]}, "run_times": {"this_property": ["r²SCAN single point with band energies (10 atoms, 288 k-points, bands at 56 k-points): 23 s on 4 vCPUs (AMD EPYC).", "r²SCAN single point with band energies, 2 runs (10 atoms, 288 k-points): 10 s (bands at 128 k-points) and 21 s (bands at 320 k-points) on 16 vCPUs (AMD EPYC).", "BoltzTraP2, band interpolation and Boltzmann transport, 2 runs (10 atoms, 10 bands): 9 s (56 irreducible k-points) and 9 s (128 irreducible k-points) on 4 vCPUs (AMD EPYC).", "Together these used 11 vCPU-minutes."]}}